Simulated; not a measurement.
{"formula": "KMgTiCl6", "space_group": "C2/c", "property": "band gap", "method": {"name": "HSE06, without phonons or spin–orbit coupling", "program": "dft", "known_error": "In our tests on 44 magnetic insulators of 3d metals, HSE06 missed the measured gap, mostly an edge of absorption, by 0.7 eV on average, and was usually too wide."}, "notes": ["HSE06's band edges were sought on its k-mesh, at points where the ground state's bands lie at or near their edges, and where its own levels pointed to a narrower gap. So a place that symmetry doesn't fix is usually taken from those bands, and is only rough.", "Excitations within a partly filled d shell can absorb light far below this gap.", "Coordinates of k are in the reciprocal axes of the conventional cell.", "The remaining notes are on the crystal's structure and ground state.", "The crystal's structure is within 0.1 Å of space group P-31c.", "r²SCAN+U+rVV10 can choose the wrong magnetic order, or give one to a crystal that really has none.", "A U can give moments to a compound with one d electron that really has none, as it does the metal SrVO₃, and VO₂, whose ions really pair.", "With a U, an order of the d orbitals can distort a crystal far more than it really does."], "caution": "The crystal's structure or ground state is in some doubt; see the notes after the results.", "structure": {"cell": {"a": 6.419, "b": 11.102, "c": 13.423, "beta": 90.18}, "sites": [["K", "4a", 0, 0, 0], ["Mg", "4e", 0, 0.3298, 0.25], ["Ti", "4e", 0, 0.6657, 0.25], ["Cl", "8f", 0.1297, 0.4985, 0.8536], ["Cl", "8f", 0.1789, 0.1876, 0.8539], ["Cl", "8f", 0.1903, 0.184, 0.3558]], "relaxed_in": "r²SCAN+U+rVV10 (U = 1.4 eV on Ti)", "starting_structure": "a calculated one from the Alexandria database"}, "values": {"band_gap_eV": 2.77, "gap_type": "direct", "valence_top_at": "near k = (0.49, 0.04, 0.39)", "conduction_bottom_at": "near k = (0.49, 0.04, 0.39)", "least_direct_gap_eV": 2.77, "sizes_of_the_largest_moments_within_atomic_spheres_μB": {"Ti": 0.83}}, "ground_state": {"method": "r²SCAN+U+rVV10", "program": "dft", "energy_above_hull_meV_per_atom": 3, "band_gap_eV": 1.77, "magnetic_order": "ferromagnetic", "kind_of_order_is_decided_in_this_method": false}, "notes_on_the_results": {"notes": ["Both edges belong to the majority spin.", "The remaining notes are on the crystal's structure and ground state.", "The crystal's relaxation began in space group P-31c with 18 atoms in the primitive cell, and didn't keep that symmetry.", "The magnetic order is undecided, since the lowest states are too close to rank with confidence."]}, "run_times": {"this_property": ["HSE06 single point with band energies (18 atoms, 24 k-points, bands at 5 k-points, spin-polarised): 1.7 min on 32 vCPUs (Intel Xeon)."]}}